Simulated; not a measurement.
{"formula": "TiNiIn5", "space_group": "P4/mmm", "property": "relaxed structure and formation energy", "method": {"name": "r²SCAN", "program": "dft", "known_error": "On alloys and other crystals with few anions or none in our tests, it missed measured formation enthalpies by 0.05 eV per atom and volumes by 1.5% on average. Its competing phases and elements may have used any of our builds. Put on one zero, their energies agreed within 0.13 meV per atom in nine of ten, but about one magnetic run in fifty ended in another state."}, "notes": ["A learned potential took the relaxation's first steps, and DFT finished it. No distortion of lower symmetry was looked for, except any that an order of spins or orbitals brings, so the crystal may be unstable against one.", "The hull is built from a list of measured and predicted phases of these elements, in the same method. Most of those were relaxed by a learned potential and then loosely by DFT, which in a few left the potential's cell as it was.", "In our tests the cohesive energies of 22 transition metals missed by 0.4 eV per atom on average, and a compound carries its elements' errors in proportion.", "The states at the Fermi level are averaged over about 0.1 eV.", "A label such as In1 counts that element's sites, in the structure's order.", "The formation energy is relative to ω-Ti (lower in r²SCAN than its usual form), ferromagnetic fcc Ni and tetragonal In.", "Our list of phases has no other structure of this formula, so none was compared."], "caution": "Some of these results are doubtful; see the notes after them.", "structure": {"cell": {"a": 4.509, "c": 7.055}, "sites": [["Ti", "1a", 0, 0, 0], ["Ni", "1b", 0, 0, 0.5], ["In", "1c", 0.5, 0.5, 0], ["In", "4i", 0, 0.5, 0.2926]], "relaxed_in": "r²SCAN", "before_relaxation": {"source": "a calculated one from the Alexandria database", "space_group": "P4/mmm", "cell": {"a": 4.541, "c": 7.16}, "sites": [["Ti", "1a", 0, 0, 0], ["Ni", "1b", 0, 0, 0.5], ["In", "1c", 0.5, 0.5, 0], ["In", "4i", 0, 0.5, 0.2928]]}}, "values": {"formation_energy_eV_per_atom": -0.121, "energy_above_hull_meV_per_atom": 92, "cohesive_energy_eV_per_atom": 3.17, "band_gap_eV": 0.0, "states_at_fermi_level_per_eV_per_atom": 0.33, "unenhanced_sommerfeld_coefficient_mJ_per_K2_per_mol_of_atoms": 0.77, "density_g_per_cm3": 7.88, "volume_Å3_per_atom": 20.49, "magnetic_order": "antiferromagnetic", "kind_of_order_is_decided_in_this_method": true, "net_moment_μB_per_formula_unit": 0.0, "dimensions_of_bonding": 3, "is_polar": false, "nearest_neighbours_Å": {"Ni–In": 2.69, "In–In": 2.93, "Ti–In": 3.06}, "neighbours": {"Ti": "12 In (8 at 3.06 and 4 at 3.19 Å)", "Ni": "8 In at 2.69 Å [cube]", "In1": "8 In at 3.06 Å and 4 Ti at 3.19 Å [cuboctahedron]", "In2": "2 Ni at 2.69 Å, 7 In (1 at 2.93, 2 at 3.06 and 4 at 3.19 Å) and 2 Ti at 3.06 Å"}, "shortest_distances_of_other_pairs_Å": {"Ti–Ni": 3.53}, "lowest_mixture_of_other_formulas": [{"formula": "Ti2In5", "space_group": "P4/mbm", "share_of_atoms": 0.5, "formation_energy_eV_per_atom": -0.251, "structure_is_from": "the Materials Project"}, {"formula": "Ni3In7", "space_group": "Im-3m", "share_of_atoms": 0.476, "formation_energy_eV_per_atom": -0.183, "structure_is_from": "the Materials Project"}, {"formula": "In", "share_of_atoms": 0.024}], "energy_above_that_mixture_meV_per_atom": 92}, "notes_on_the_results": {"notes": ["Only some starts reach its moments, and DFT often gives such a metal moments that the real one lacks, so this one's may not be real."]}, "run_times": {"relaxation_and_ground_state": ["The learned potential PET-OMat, first guess at the structure, which DFT may not use (7 atoms): 8 s on 4 vCPUs (Intel Xeon).", "r²SCAN single point, 17 runs: from 6 s (7 atoms, 216 k-points, light settings) to 45 s (14 atoms, 128 k-points, spin-polarised, light settings) on 4 vCPUs, summing to 6.4 min.", "r²SCAN single point, 2 runs (14 atoms, spin-polarised): 7 s (128 k-points, light settings) and 31 s (320 k-points) on 16 vCPUs.", "r²SCAN relaxation, 7 runs: from 6 s (7 atoms, 256 k-points, spin-polarised, 7 steps) to 27 s (14 atoms, 320 k-points, spin-polarised, 4 steps) on 16 vCPUs, summing to 91 s.", "r²SCAN single point with band energies (14 atoms, 320 k-points, bands at 98 k-points, spin-polarised): 13 s on 16 vCPUs (AMD EPYC).", "Together these used 64 vCPU-minutes."]}}